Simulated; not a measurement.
{"formula": "Hf3InC", "space_group": "Cmcm", "property": "Bader charges", "method": {"name": "r²SCAN, with Bader's analysis of the density", "program": "our DFT code", "known_error": "In our tests on over 100 crystals, our DFT code's and VASP's mean charges of an element differed by 0.01 e in the median, and by about 0.3 e at most, in perchlorates, where our DFT code's match a calculation with all the electrons."}, "notes": ["Sites are numbered by element in the order of the structure's list, and are given only where an element's atoms differ by 0.05 e or more.", "A Bader charge is not an oxidation state: in a salt it's usually smaller, and in an alloy it also counts how the atoms share the space.", "Our own script averages the atoms' charges, and gives any maximum of the density on a bond between two like atoms of a non-metal or metalloid to those atoms.", "Electrons between the atoms, as in an electride, count as an atom's unless the density has a maximum there.", "The values leave out spin–orbit coupling."], "structure": {"cell": {"a": 3.372, "b": 11.815, "c": 9.165}, "sites": [["Hf", "4c", 0, 0.0331, 0.25], ["Hf", "8f", 0, 0.3757, 0.0373], ["In", "4c", 0, 0.7475, 0.25], ["C", "4a", 0, 0, 0]], "relaxed_in": "r²SCAN", "starting_structure": "a calculated one from the Alexandria database"}, "values": {"mean_charges_e": {"Hf": 1.3, "In": -1.56, "C": -2.36}, "charges_of_unlike_sites_e": {"Hf1": 1.15, "Hf2": 1.38}, "mean_basin_volumes_Å3": {"Hf": 16.2, "In": 28.2, "C": 14.6}}, "ground_state": {"method": "r²SCAN", "program": "our DFT code", "energy_above_hull_meV_per_atom": 16, "magnetic_order": "none"}, "run_times": {"this_property": ["Our DFT code, r²SCAN single point with Bader charges (10 atoms, 576 k-points): 1.9 min on 4 vCPUs (Intel Xeon)."]}}